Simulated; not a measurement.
{"formula": "GeSe2", "space_group": "I-42d", "property": "a dopant's or impurity's charge states, levels and formation energy", "of": {"defect": "Sn on Ge's site"}, "series": ["Guests on Ge's site in GeSe2 (I-42d)", "Sn on Ge's site in different crystals"], "results": {"r²SCAN+rVV10": {"method": {"name": "r²SCAN+rVV10 supercell at one k-point, searched from several starting structures in PBEsol, corrected for its size, and set against HSE06's band edges, with the energies of the states that are stable or nearly so from a larger supercell of 96 atoms", "program": "VASP 6.6.1 for the supercells and the alignment of the band edges, and our DFT code for the host's permittivities, gap in HSE06 and competing phases, with our own scripts for the search, the relaxations and the size correction", "known_error": "As it's run here, against 16 measured levels of s and p elements on a site (12 in Si or Ge), this method was 0.09 eV off on average, or 7% of the gap (34% at worst), where guessing mid-gap is 31% off. That passed our mark. It gave no value for 2 more. The tests of the method as it's run here weren't blind: the calculation, and our rules for which values count, were refined after results on those cases had been seen, though nothing was fitted to them. Formation energies were checked only for 8 interstitial 3d metals in Si, and were 0.43 eV (16%) from measured ones on average, and mostly too low.", "formation_energies": "They are VASP's, all lowered by 0.02 eV, which is our DFT code's difference from it on single points at a charge of 0, each with its own elements. That is because VASP's PAW files here are lighter."}, "values": {"host_band_gap_in_HSE06_eV": 2.38, "stable_charges": [0, -2], "transition_levels": [{"charges": "0/-2", "above_valence_band_eV": 2.01, "below_conduction_band_eV": 0.36}], "formation_energy_with_fermi_level_at_valence_band_top_eV": {"0": 0.26, "-1": 2.46, "-2": 4.28}, "formation_energy_with_fermi_level_in_mid_gap_eV": 0.26, "growth_for_these_energies": {"favours_the_defect": "most", "chemical_potentials_from_elements_at_0_K_eV": {"Sn": -0.58, "Ge": -0.15}, "in_equilibrium_with": ["solid SnSe₂ from the Materials Project"]}}, "bader_charges": {"method": "Bader's partition of r²SCAN+rVV10's density in our DFT code, on VASP's structures and spins, in units of e. They are usually much smaller than formal charges.", "by_the_cell's_charge": {"0": {"guest": 1.26, "atom_that_it_replaces": 1.01, "nearest_neighbours": [{"element": "Se", "count": 4, "mean_charge": -0.56, "in_the_perfect_crystal": -0.5}]}, "−2": {"guest": 0.93, "atom_that_it_replaces": 1.01, "nearest_neighbours": [{"element": "Se", "count": 4, "mean_charge": -0.6, "in_the_perfect_crystal": -0.5}]}}}, "second_code": {"method": "Our DFT code repeated the stable states in r²SCAN+rVV10 as single points on VASP's structures and spins, with its own PAW files and its own energies of the elements. It then searched each for a lower electronic state, with the spin free and the atoms held. The structures, the band edges, any change in a larger supercell and any hydrogen-like estimate are taken from the first calculation, so those aren't checked.", "levels_above_valence_band": {"(0/−2)": {"VASP_eV": 2.01, "dft_eV": 2.01, "difference_as_percent_of_the_gap": -0.2}}, "formation_energy_from_the_elements_in_mid_gap": {"VASP_eV": -0.15, "dft_eV": -0.17, "difference_as_percent": -13.3}, "search_by_charge": {"0": "It found no state more than 0.05 eV lower.", "−2": "It found no state more than 0.05 eV lower."}}}, "HSE06": {"method": {"name": "HSE06 supercell at one k-point, with the atoms relaxed from where r²SCAN+rVV10 left them after a search in PBEsol, and also from where the other hybrid did, and corrected for its size, with r²SCAN+rVV10's changes of energy in a larger supercell of 96 atoms", "program": "Our DFT code, after the semilocal runs in VASP 6.6.1, with our own scripts for the search, the relaxations and the size correction", "known_error": "As it's run here, against 18 measured levels of s and p elements on a site (13 in Si or Ge), this method was 0.08 eV off on average, or 9% of the gap (36% at worst), and mostly too high, where guessing mid-gap is 32% off. That passed our mark. The tests of the method as it's run here weren't blind: the calculation, and our rules for which values count, were refined after results on those cases had been seen, though nothing was fitted to them."}, "values": {"host_band_gap_eV": 2.45, "stable_charges": [0, -2], "transition_levels": [{"charges": "0/-2", "above_valence_band_eV": 2.2, "below_conduction_band_eV": 0.25}]}}, "DD-RSH-CAM": {"method": {"name": "DD-RSH-CAM supercell at one k-point, with the atoms relaxed from where r²SCAN+rVV10 left them after a search in PBEsol, and also from where the other hybrid did, and corrected for its size, with r²SCAN+rVV10's changes of energy in a larger supercell of 96 atoms", "program": "Our DFT code, after the semilocal runs in VASP 6.6.1, with our own scripts for the search, the relaxations and the size correction", "known_error": "As it's run here, against 16 measured levels of s and p elements on a site (13 in Si or Ge), this method was 0.10 eV off on average, or 10% of the gap (42% at worst), and mostly too high, where guessing mid-gap is 31% off. That passed our mark. It gave no value for 2 more. The tests of the method as it's run here weren't blind: the calculation, and our rules for which values count, were refined after results on those cases had been seen, though nothing was fitted to them."}, "values": {"host_band_gap_eV": 2.85, "stable_charges": [0, -2], "transition_levels": [{"charges": "0/-2", "above_valence_band_eV": 2.49, "below_conduction_band_eV": 0.36}]}}}, "formation_energy_from_the_elements_in_mid_gap": {"about": "The guest comes from its element at 0 K, and any atom that it replaces returns to its own, so no compound limits their chemical potentials. The Fermi level is in the middle of HSE06's gap, and each method has its own lowest charge there. The elements have r²SCAN's structures and magnetic orders in each method, but for weak moments and moves worth under 0.05 eV, and any change that r²SCAN found in a larger supercell is added in each. Unless it's noted otherwise, the r²SCAN and rev-vdW-DF2 values are VASP's, shifted by our DFT code's difference from it on single points in r²SCAN. The HSE06 value comes from the same code and supercells as its levels, with no dispersion forces. The rev-vdW-DF2 value comes from single points in VASP on r²SCAN's structures and spins, at each charge within 0.5 eV of the lowest in r²SCAN. HSE06's and rev-vdW-DF2's formation energies haven't been checked against measurements.", "r²SCAN+rVV10": {"program": "VASP, shifted towards our DFT code", "charge": 0, "energy_eV": -0.17}, "HSE06": {"program": "our DFT code", "charge": 0, "energy_eV": -0.04, "by_charge_with_fermi_level_at_valence_band_top_eV": {"0": -0.04, "−2": 4.35}}, "rev-vdW-DF2": {"program": "VASP, shifted towards our DFT code", "charge": 0, "energy_eV": -0.09}, "agreement": {"on_the_sign": "too near zero to tell", "spread_eV": 0.13}}, "explaining_quantities": {"about": "These are for the first supercell, and the charges that came out stable, except those whose energy is only an estimate. Each functional relaxes from the last one's structure, and stops once it's predicted to gain under 8 meV more (16 in r²SCAN, after its first step), so distances may be a few hundredths of an Å off its own minimum, or still the last one's. One k-point can split bonds that should be equal, by as much as 6% for a soft centre in a narrow gap, and so a splitting of that size doesn't show a real distortion. A guest's move off its site may be false too. Orbitals are Kohn–Sham ones at the supercell's one k-point, which misses the band edges, and count from that functional's own valence-band top with no correction for the cell's charge, so they aren't transition levels. The nearest atoms needn't all be bonded.", "host_band_edges_on_r²SCAN+rVV10's_structure_with_the_mean_potentials_aligned": {"r²SCAN+rVV10": {"valence_band_top_eV": 0.0, "conduction_band_bottom_eV": 1.8}, "HSE06": {"valence_band_top_eV": -0.28, "conduction_band_bottom_eV": 2.09}}, "host_static_permittivity_in_r²SCAN_principal_values": [9.4, 9.4, 10.5], "r²SCAN+rVV10": {"moments_and_shares": "within VASP's atomic spheres", "nearest_atoms_of_the_replaced_atom_Å": {"Se": [2.37, 2.37, 2.37, 2.37]}, "by_charge": {"0": {"no_atom_moved_in_this_functional": true, "nearest_atoms_Å": {"Se": [2.54, 2.54, 2.54, 2.54]}, "guest_off_its_site_Å": 0.02, "largest_move_of_a_host_atom_Å": 0.18, "the_cell's_moment_μB": 0, "highest_filled_orbital": {"eV": -0.11, "percent_on_the_guest": 1}, "lowest_empty_orbital": {"eV": 2.07, "percent_on_the_guest": 4}}, "-2": {"nearest_atoms_Å": {"Se": [2.69, 2.69, 2.75, 2.77]}, "guest_off_its_site_Å": 0.55, "largest_move_of_a_host_atom_Å": 0.66, "the_cell's_moment_μB": 0, "highest_filled_orbital": {"eV": 0.67, "percent_on_the_guest": 19}, "lowest_empty_orbital": {"eV": 1.97, "percent_on_the_guest": 1}}}}, "HSE06": {"moments_and_shares": "Hirshfeld's and Voronoi's, in our DFT code", "nearest_atoms_of_the_replaced_atom_Å": {"Se": [2.36, 2.36, 2.36, 2.36]}, "by_charge": {"0": {"nearest_atoms_Å": {"Se": [2.53, 2.53, 2.53, 2.53]}, "guest_off_its_site_Å": 0.01, "largest_move_of_a_host_atom_Å": 0.18, "the_cell's_moment_μB": 0, "highest_filled_orbital": {"eV": -0.13, "percent_on_the_guest": 1}, "lowest_empty_orbital": {"eV": 2.74, "percent_on_the_guest": 4}}, "-2": {"nearest_atoms_Å": {"Se": [2.69, 2.69, 2.77, 2.79]}, "guest_off_its_site_Å": 0.56, "largest_move_of_a_host_atom_Å": 0.7, "the_cell's_moment_μB": 0, "highest_filled_orbital": {"eV": 0.96, "percent_on_the_guest": 18}, "lowest_empty_orbital": {"eV": 2.63, "percent_on_the_guest": 2}}}}, "DD-RSH-CAM": {"moments_and_shares": "Hirshfeld's and Voronoi's, in our DFT code", "nearest_atoms_of_the_replaced_atom_Å": {"Se": [2.36, 2.36, 2.36, 2.36]}, "by_charge": {"0": {"nearest_atoms_Å": {"Se": [2.52, 2.52, 2.52, 2.53]}, "guest_off_its_site_Å": 0.01, "largest_move_of_a_host_atom_Å": 0.18, "the_cell's_moment_μB": 0, "highest_filled_orbital": {"eV": -0.13, "percent_on_the_guest": 1}, "lowest_empty_orbital": {"eV": 3.16, "percent_on_the_guest": 4}}, "-2": {"nearest_atoms_Å": {"Se": [2.7, 2.71, 2.8, 2.83, 3.33]}, "guest_off_its_site_Å": 0.66, "largest_move_of_a_host_atom_Å": 0.77, "the_cell's_moment_μB": 0, "highest_filled_orbital": {"percent_on_the_guest": 20}, "lowest_empty_orbital": {"eV": 3.15, "percent_on_the_guest": 2}}}}}, "structure": {"host": {"relaxed_in": "r²SCAN+rVV10", "relaxed_by": "our DFT code", "cell": {"a": 5.793, "c": 9.642}, "sites": [["Ge", "4a", 0, 0, 0], ["Se", "8d", 0.2477, 0.25, 0.125]], "starting_structure": "a calculated one from the Materials Project"}, "defect_in_r²SCAN+rVV10": {"supercell_vectors_Å": [[-11.586, 0.0, 0.0], [0.0, -11.586, 0.0], [-5.793, -5.793, 9.642]], "the_16_nearest_atoms_from_the_guest_by_charge_Å": {"0": [["Se", 1.55, 1.54, 1.29], ["Se", 1.56, -1.56, -1.25], ["Se", -1.54, -1.56, 1.28], ["Se", -1.55, 1.55, -1.29], ["Ge", 0.04, 2.93, 2.45], ["Ge", -2.95, 0.03, -2.43], ["Ge", 2.95, -0.06, -2.43], ["Ge", -0.04, -2.95, 2.45], ["Se", 1.47, 1.39, -3.59], ["Se", -1.47, -1.44, -3.58], ["Se", 1.42, -1.48, 3.59], ["Se", -1.42, 1.45, 3.6], ["Se", -1.43, 4.33, 1.21], ["Se", -4.33, -1.44, -1.19], ["Se", 4.34, 1.41, -1.2], ["Se", 1.45, 4.34, -1.21]], "-2": [["Se", -1.45, 1.52, -1.68], ["Se", 1.51, -1.55, -1.6], ["Se", 1.91, 1.9, 0.58], ["Se", -1.87, -1.96, 0.58], ["Se", -1.27, 1.45, 2.84], ["Ge", 0.29, 3.0, 1.85], ["Se", 1.35, -1.55, 2.89], ["Ge", -0.25, -3.05, 1.87], ["Ge", -2.8, 0.1, -2.91], ["Ge", 2.84, -0.19, -2.9], ["Se", 1.43, 1.39, -4.01], ["Se", -1.38, -1.46, -4.03], ["Se", -1.31, 4.32, 0.68], ["Se", 1.36, -4.39, 0.7], ["Se", -4.4, 1.39, 0.73], ["Se", 4.44, -1.5, 0.71]]}}}, "notes": {"on all the methods": ["Charges from +2 to −2 were calculated, in a supercell of 48 atoms whose images lie 11.6 Å apart. There, at one mean-value k-point, away from Γ, VASP relaxed 54 defect structures with PBEsol, and then, with r²SCAN+rVV10, the best at each charge that the defect held. A relaxation stops, often at its first step in the second functional, once it is predicted to gain under 4 meV more in the first or 8 meV in the second (16 after its first step), and that gain is counted. One that runs out of steps may have up to 50 meV left. The size correction (after Kumagai and Oba) uses a static permittivity of 9.4 to 10.5 by axis. Of the structures in PBEsol, 28 began from random distortions, at charges of 0, −1 and −2, and two of these came to no usable end. Where PBEsol left other forms near the best there, the lowest few were relaxed in r²SCAN+rVV10 too. Last, nine in PBEsol began from the best structure of a nearby charge. That stage found no clearly lower state that is counted. Since the first supercell's size can decide between close structures, one more of them, at a charge of −2, was relaxed in r²SCAN+rVV10 in a larger one too. No clearly lower state came of that.", "An electron that might trap itself beside it wasn't sought.", "Only the nearest neighbours are listed, so longer bonds may be left out.", "Every value leaves out spin–orbit coupling, which in r²SCAN+rVV10 narrows the host's gap by 0.06 eV (4%).", "The host was relaxed with its symmetry kept. On a coarser k-mesh that both codes took, VASP's gap with the supercell's PAW files differs from our DFT code's in HSE06 by +0.000 eV (+0.0%), and in DD-RSH-CAM by −0.019 eV (−0.7%).", "DD-RSH-CAM's share of exact exchange comes from the electronic permittivity in r²SCAN, and wasn't made self-consistent. Fitted to the screening in the random-phase approximation on r²SCAN's bands, its inverse range is 1.19 Å⁻¹.", "The search can still miss a lower structure. In 91 settled defects of a random sample, twelve further random starting structures at each charge that they held lowered the least energy at some Fermi level by over 0.1 eV in 11, in r²SCAN's first supercell. The median of those falls was 0.4 eV (17% of the gap), and the largest 1.9 eV. Counting unstable charges too, 27 of 424 states fell by over 0.1 eV. This record's values include no such further random structures.", "To scale any error here, 0.1 eV is 4.2% of this crystal's gap in HSE06. The tests and other runs of ours that the methods' notes cite mostly used earlier builds of the programs."], "on r²SCAN+rVV10": ["Aligned by the mean electrostatic potential, HSE06's valence-band top lies 0.28 eV below r²SCAN+rVV10's, and its conduction-band bottom 0.29 eV above r²SCAN+rVV10's, whose gap is 1.80 eV with the supercell's settings. Unless it is said below, a deep level stays put while those edges move, so its depth changes by that edge's shift.", "With r²SCAN+rVV10, VASP also relaxed the states that are stable or nearly so in a larger supercell, of 96 atoms whose images lie 15.1 Å apart, and corrected them likewise. That changed their energies by 0.00 eV at 0, 0.00 eV at −1 and 0.00 eV at −2. The results include those changes, while the structures and the relaxation that follows a capture are the first cell's. Any other charge takes the change of the nearest one that was repeated. Counting from the valence-band top, the first cell alone gave (0/−2) at 2.02 eV.", "The level (0/−2) takes more than one electron at once (negative U), and there the charge −1 lies 0.20 eV higher. No positive state was found to be stable in the gap (though the crossing (+2/0) lies only 0.47 eV inside the valence band).", "At a charge of 0, it has 4 Se at 2.54 Å, where Ge had 4 Se at 2.37 Å. At a charge of −2, it has 4 Se at 2.69 to 2.77 Å, where Ge had 4 Se at 2.37 Å, and lies 0.5 Å off the site.", "Of that relaxation, 0.02 eV is the correction for the cell's size, mostly for the ions' polarisation beyond it. The motion and its forces are only those within the cell. By the forces that set off that motion, the phonons' mean energy is 15 meV, and so the Huang–Rhys factor is 39. That makes the band 0.21 eV wide at half its height in the cold, and 0.41 eV at 300 K. The two states' parabolas cross 0.69 eV up, which is the classical barrier to capture without light. Any error in HSE06's gap passes into these energies. That isn't among the levels above, since the state at a charge of −1 misses being stable by 0.20 eV where it comes nearest. In that state, with one unpaired electron and 62% of the atoms' spin on one Sn and two Se, it has 4 Se at 2.62 to 2.68 Å, where Ge had 4 Se at 2.37 Å, and lies 0.3 Å off the site. Stiff modes rule the phonons' mean energy, so the Huang–Rhys factor is a lower bound. In our tests of an earlier version of this method in GaN, emission peaks were 0.15 to 0.9 eV too low, or 4 to 26% of its gap.", "With the Fermi level at the valence-band top, the formation energy is 1.93 eV at a charge of +1. By these runs that charge is never stable, and in a larger cell the defect may not keep it.", "With the Fermi level less than 0.23 eV below the conduction-band bottom its energy is below zero, so it would form until it had pushed the Fermi level back.", "The chemical potentials rest on energies at 0 K in r²SCAN+rVV10, by our DFT code, of the elements, the host and any competing phases, each relaxed within its symmetry and searched for lower magnetic states in small cells. Those phases were picked from lists of known and predicted crystals by earlier calculations and learned potentials' estimates, so one may have been missed. Unmeasured cells that seem to be only the host with a little of the guest weren't counted.", "The formation energy depends only on the difference between the two chemical potentials, and other pairs may give the same."], "on HSE06": ["Our DFT code then relaxed the perfect cell and six of the defect's structures in HSE06, on the same lattice but without dispersion forces. The perfect cell's atoms moved by up to 0.02 Å, which gained 0.05 eV, and the defect's structures were given the same moves beforehand. The valence-band top and the gap of 2.44 eV are HSE06's by our DFT code for the crystal's own cell, whose atoms were relaxed likewise, but on a k-mesh and with its symmetry kept. That widened the gap by 0.07 eV.", "At each structure's end our DFT code searched for a lower electronic state, with the net spin free. The atoms were held in that search, so it can miss a state that is lower only once they have moved. For the states that count it found none more than 0.03 eV lower.", "At a charge of −2 the defect was also relaxed from the structure and spin that it has in DD-RSH-CAM, which gave no clearly lower state that it holds tightly.", "With r²SCAN+rVV10, VASP also relaxed the states that are stable or nearly so in a larger supercell, of 96 atoms whose images lie 15.1 Å apart, and corrected them likewise. That changed their energies by 0.00 eV at 0, 0.00 eV at −1 and 0.00 eV at −2. HSE06 wasn't run in that cell, and its energies at those charges are given the same changes. Any other charge takes the change of the nearest one that was repeated.", "As the Fermi level rises through the gap, the defect's charge goes from 0 to −2. (0/−2) lies 2.20 eV above the valence-band top and 0.25 eV below the conduction-band bottom. It takes more than one electron at once (negative U), and there the charge −1 lies 0.21 eV higher. No positive state was found to be stable in the gap (though the crossing (+2/0) lies only 0.44 eV inside the valence band).", "Counting from the valence-band top, the study from r²SCAN+rVV10's energies, in HSE06's gap of 2.38 eV on r²SCAN's structure, has (0/−2) at 2.01 eV.", "At a charge of 0, it has 4 Se at 2.53 Å, where Ge had 4 Se at 2.36 Å. At a charge of −2, it has 4 Se at 2.69 to 2.79 Å, where Ge had 4 Se at 2.36 Å, and lies 0.6 Å off the site, and 2 Se atoms have moved 0.7 Å away from the defect's site.", "The defect's own relaxation in HSE06 gained 0.03 eV at +2, 0.02 eV at +1, 0.01 eV at 0, 0.03 eV at −1 and 0.03 eV at −2.", "The following capture's numbers are only for information, and aren't settled, since one of its two states isn't counted as stable. At a charge of −2 the defect can capture a hole from the valence-band top, which frees 1.99 eV. The atoms then move, by 6.6 amu^½ Å in mass-weighted distance, and give 0.58 eV to phonons, so the emission peaks at 1.41 eV. Of that relaxation, 0.03 eV is the correction for the cell's size, mostly for the ions' polarisation beyond it. The motion and its forces are only those within the cell. By the forces that set off that motion, the phonons' mean energy is 15 meV, and so the Huang–Rhys factor is 38. That makes the band 0.22 eV wide at half its height in the cold, and 0.41 eV at 300 K. The two states' parabolas cross 0.85 eV up, which is the classical barrier to capture without light. Any error in HSE06's gap passes into these energies. This capture is at the level (−1/−2), 1.99 eV above the valence-band top and 0.45 eV below the conduction-band bottom. That isn't among the levels above, since the state at a charge of −1 misses being stable by 0.21 eV where it comes nearest. In that state, with one unpaired electron and 62% of the atoms' spin on one Sn and two Se, it has 4 Se at 2.62 to 2.69 Å, where Ge had 4 Se at 2.36 Å, and lies 0.3 Å off the site.", "That near the conduction-band bottom, and at so high a charge, (0/−2) may not lie in the gap at all, given the error of the correction for the cell's size.", "HSE06 often makes so wide a gap too narrow, by a few tenths of an eV or, in the widest, by over 2 eV, so levels may lie further from one edge or both than is given, and one just inside the true gap may be missed."], "on DD-RSH-CAM": ["Our DFT code then relaxed the perfect cell and six of the defect's structures in DD-RSH-CAM, on the same lattice but without dispersion forces. The perfect cell's atoms moved by up to 0.02 Å, which gained 0.07 eV, and the defect's structures were given the same moves beforehand. The valence-band top and the gap of 2.85 eV are DD-RSH-CAM's by our DFT code for the crystal's own cell, whose atoms were relaxed likewise, but on a k-mesh and with its symmetry kept. That widened the gap by 0.09 eV. DD-RSH-CAM's share of exact exchange falls from 100% at short range to 14% at long range, which is the inverse of the crystal's electronic permittivity, and is half way between at 0.4 Å.", "At each structure's end our DFT code searched for a lower electronic state, with the net spin free. The atoms were held in that search, so it can miss a state that is lower only once they have moved. For the states that count it found none more than 0.03 eV lower.", "At a charge of −2 the defect was also relaxed from the structure and spin that it has in HSE06, which gave no clearly lower state that it holds tightly.", "With r²SCAN+rVV10, VASP also relaxed the states that are stable or nearly so in a larger supercell, of 96 atoms whose images lie 15.1 Å apart, and corrected them likewise. That changed their energies by 0.00 eV at 0, 0.00 eV at −1 and 0.00 eV at −2. DD-RSH-CAM wasn't run in that cell, and its energies at those charges are given the same changes. Any other charge takes the change of the nearest one that was repeated.", "As the Fermi level rises through the gap, the defect's charge goes from 0 to −2. (0/−2) lies 2.49 eV above the valence-band top and 0.36 eV below the conduction-band bottom. It takes more than one electron at once (negative U), and there the charge −1 lies 0.17 eV higher. No positive state was found to be stable in the gap (though the crossing (+2/0) lies only 0.26 eV inside the valence band).", "Counting from the valence-band top, the study from r²SCAN+rVV10's energies, in HSE06's gap of 2.4 eV, has (0/−2) at 2.01 eV. That puts (0/−2) 0.36 eV below HSE06's conduction-band bottom.", "At a charge of 0, it has 4 Se at 2.52 Å, where Ge had 4 Se at 2.36 Å. At a charge of −2, it has 4 Se at 2.70 to 2.83 Å, where Ge had 4 Se at 2.36 Å, and lies 0.7 Å off the site, and 2 Se atoms have moved 0.8 Å away from the defect's site.", "At a charge of +2 it can rearrange, but the best such structure that was found misses being stable by 0.53 eV where it comes nearest: it has 4 Se at 2.51 to 2.75 Å, where Ge had 4 Se at 2.36 Å (of which 1 Se is now 3.49 Å away), and lies 2.0 Å off the site, and 2 Se atoms have moved 0.7 to 1.0 Å towards the defect's site, and two Se have formed a bond of 2.37 Å.", "The defect's own relaxation in DD-RSH-CAM gained 0.03 eV at +2, 0.02 eV at +1, 0.00 eV at 0, 0.03 eV at −1 and 0.07 eV at −2.", "The following capture's numbers are only for information, and aren't settled, since one of its two states isn't counted as stable. At a charge of −2 the defect can capture a hole from the valence-band top, which frees 2.32 eV. Of that relaxation, 0.06 eV is the correction for the cell's size, mostly for the ions' polarisation beyond it. The motion and its forces are only those within the cell. By the forces that set off that motion, the phonons' mean energy is 17 meV, and so the Huang–Rhys factor is 29. That makes the band 0.22 eV wide at half its height in the cold, and 0.39 eV at 300 K. The two states' parabolas cross 1.6 eV up, which is the classical barrier to capture without light. Any error in DD-RSH-CAM's gap passes into these energies. This capture is at the level (−1/−2), 2.32 eV above the valence-band top and 0.53 eV below the conduction-band bottom. That isn't among the levels above, since the state at a charge of −1 misses being stable by 0.17 eV where it comes nearest. In that state, with one unpaired electron and 64% of the atoms' spin on one Sn and two Se, it has 4 Se at 2.62 to 2.68 Å, where Ge had 4 Se at 2.36 Å, and lies 0.4 Å off the site."]}, "run_times": ["HSE06 single point, with a search for lower states, in our DFT code, 2 runs (48 atoms): 146 to 388 s each on 8 vCPUs (AMD EPYC, Intel Xeon).", "HSE06 relaxation, with a search for lower states, in our DFT code, 7 runs (48 atoms): 101 to 666 s each on 8 vCPUs (AMD EPYC, Intel Xeon).", "HSE06 band edges of the host in our DFT code (6 atoms): 10 s on 16 vCPUs (AMD EPYC).", "HSE06 relaxation of the host's own cell in our DFT code (6 atoms): 11 s on 8 vCPUs (AMD EPYC).", "HSE06 band edges of the host in our DFT code (6 atoms): 81 s on 8 vCPUs (Intel Xeon).", "DD-RSH-CAM single point, with a search for lower states, in our DFT code, 2 runs (48 atoms): 196 to 978 s each on 8 vCPUs (AMD EPYC, Intel Xeon).", "DD-RSH-CAM relaxation, with a search for lower states, in our DFT code, 8 runs (48 atoms): 168 to 1,111 s each on 8 vCPUs (AMD EPYC, Intel Xeon).", "DD-RSH-CAM band edges of the host in our DFT code (6 atoms): 13 s on 16 vCPUs (AMD EPYC).", "DD-RSH-CAM relaxation of the host's own cell in our DFT code (6 atoms): 17 s on 8 vCPUs (AMD EPYC).", "DD-RSH-CAM band edges of the host in our DFT code (6 atoms): 32 s on 8 vCPUs (Intel Xeon).", "HSE06 single point of a reference in our DFT code, 2 runs (2 atoms): 12 to 16 s each on 8 vCPUs (AMD EPYC).", "r²SCAN+rVV10 single point, with a search for lower states, in our DFT code, 3 runs (48 atoms): 47 to 284 s each on 8 vCPUs (AMD EPYC, Intel Xeon).", "r²SCAN+rVV10 single point of a reference in our DFT code, 2 runs (2 atoms): 3 to 5 s each on 8 vCPUs (AMD EPYC, Intel Xeon)."]}